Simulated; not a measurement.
{"formula": "LiEu2Si3", "space_group": "C2/m", "property": "plasma frequency and Fermi velocity", "method": {"name": "r²SCAN", "program": "The DFT code and BoltzTraP2 26.3.1", "known_error": "In our tests on 28 metals, its plasma frequencies missed the measured ones by 13% in the median and were mostly too high, most of all in the magnets Fe and FeSn, at 1.7 and 2.6 times the measured."}, "notes": ["BoltzTraP2 interpolated the bands from 300 irreducible k-points. The sums over the Fermi surface are at 300 K, without spin–orbit coupling. The plasma frequency is Drude's, unscreened. All electrons are taken to have one mean free path λ, which isn't calculated. Correlations that make electrons heavier are left out.", "These are the figures of the magnetic order that is given, and can change much with that order.", "The remaining notes are on the crystal's structure and ground state.", "r²SCAN puts Eu's filled 4f levels too high, which narrows the gap of a compound of divalent Eu or closes it, and its volume can be 5% too small.", "r²SCAN can choose the wrong magnetic order in a metal."], "structure": {"cell": {"a": 15.327, "b": 4.505, "c": 7.788, "beta": 104.73}, "sites": [["Li", "4i", 0.2134, 0, 0.2705], ["Eu", "4i", 0.3771, 0, 0.0635], ["Eu", "4i", 0.3872, 0, 0.5692], ["Si", "4i", 0.044, 0, 0.1467], ["Si", "4i", 0.0462, 0, 0.6488], ["Si", "4i", 0.2037, 0, 0.7141]], "relaxed_in": "r²SCAN", "starting_structure": "a calculated one from the Materials Project"}, "values": {"plasma_frequency_eV": 1.59, "rms_fermi_velocity_1e5_m_per_s": 1.98, "resistivity_times_mean_free_path_1e-16_ohm_m2": 43.1, "lowest_plasma_frequency_eV": 1.16, "highest_plasma_frequency_eV": 1.97, "resistivity_times_mean_free_path_along_best_axis_1e-16_ohm_m2": 28.7, "resistivity_times_mean_free_path_along_worst_axis_1e-16_ohm_m2": 74.3}, "ground_state": {"method": "r²SCAN", "program": "dft", "energy_above_hull_meV_per_atom": 0, "magnetic_order": "antiferromagnetic"}, "notes_on_the_results": {"notes": ["The plasma frequency is 1.97 eV along b, 1.53 at 4° from c and 1.16 at 4° from the normal to the bc plane, with a root mean square of 1.59. On their own k-mesh, these sums have 0.54 states per eV and atom at the Fermi level.", "The resistivity times λ is 28.7 × 10⁻¹⁶ Ω m² along b, 46.8 at 4° from c and 74.3 at 4° from the normal to the bc plane, with a harmonic mean of 43.1."]}, "run_times": {"this_property": ["r²SCAN single point with band energies, 5 runs (24 atoms, 216 k-points, spin-polarised): from 51 s (bands at 46 k-points) to 2.2 min (bands at 320 k-points) on 16 vCPUs (AMD EPYC), summing to 8.3 min.", "BoltzTraP2, band interpolation and Boltzmann transport, 3 runs (24 atoms, 68 bands): from 5 s (46 irreducible k-points) to 7 s (300 irreducible k-points) on 4 vCPUs (Intel Xeon), summing to 17 s.", "Together these used 2.2 vCPU-hours."]}}